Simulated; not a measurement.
{"formula": "Ti2CrAu", "space_group": "P4/mmm", "property": "magnetic ordering temperature, exchange couplings and magnons", "method": {"name": "r²SCAN linear response, with a classical Monte Carlo", "program": "The DFT code and UppASD 6.0.2"}, "notes": ["The spins are turned slightly, with all the electrons free to relax, and the energy is mapped on E = −Σ J e·e over pairs of unit vectors, so a positive J favours parallel spins.", "The Curie–Weiss temperature is much rougher than an ordering temperature, and can have the wrong sign where couplings compete.", "A coupling's neighbours are the number of such pairs that an atom of its first site has, on average.", "The values leave out spin–orbit coupling.", "The remaining notes are on the crystal's structure and ground state.", "r²SCAN puts the magnetic metals Cr, Fe and Co too low in energy beside many of their compounds, so one that has been made can seem unstable, most of all where that element is among its competing phases.", "r²SCAN can give a metal moments that are too large, or that the real one lacks, and can choose the wrong order."], "caution": "Some of these results are doubtful; see the notes after them.", "structure": {"cell": {"a": 3.128, "c": 6.293}, "sites": [["Ti", "2g", 0, 0, 0.2238], ["Cr", "1c", 0.5, 0.5, 0], ["Au", "1d", 0.5, 0.5, 0.5]], "relaxed_in": "r²SCAN", "starting_structure": "a calculated one from the Alexandria database"}, "values": {"curie_temperature_K": 507, "mean_field_temperature_K": 741, "curie_weiss_temperature_K": 741, "model_keeps_the_order": true, "magnon_bandwidth_meV": 467, "mean_spins_by_hirshfeld_partitioning_μB": {"Cr": 1.16}, "chief_couplings": [{"pair": "Cr–Cr", "distance_Å": 3.13, "neighbours": 4, "J_meV": 32.4}, {"pair": "Cr–Cr", "distance_Å": 4.42, "neighbours": 4, "J_meV": 12.5}, {"pair": "Cr–Cr", "distance_Å": 6.29, "neighbours": 2, "J_meV": 4.1}]}, "ground_state": {"method": "r²SCAN", "program": "dft", "energy_above_hull_meV_per_atom": 91, "magnetic_order": "ferrimagnetic"}, "notes_on_the_results": {"notes": ["In this calculation it is a metal. The moment on Ti (0.49 μB) counts as induced, and not as a spin. Induced moments are by Hirshfeld's partitioning. The spins of Cr are given the atoms' own moments, by Hirshfeld's partitioning, since the DFT code's figure for the moment that turns with each is much smaller, or of the other sign. The magnons depend on that choice, and are rough.", "All of one atom's couplings add up to: Cr +192 meV. The model fades them out between 12 and 24 Å, and each sum is of the faded ones, though the chief couplings are given whole.", "In the model this order is stable against every small turn, so no spiral, canting or other order lies lower.", "Moments this small change their size as they turn, which the model leaves out, so the temperatures may be wrong by a factor of two or more.", "The magnons are from linear spin-wave theory without anisotropy, and the stiffness D of ħω = Dq² is 7560 meV Å², the geometric mean of three principal values that run from 4200 to 10000. That is an exchange stiffness A of 6.3 pJ/m. The stiffness is for the crystal's own net moment, which is 0.11 times the sum of the model's spins. With the two so far apart, neither stiffness is given as a value. The higher magnons would be broadened by the electrons' spin flips. The model holds these small moments at a fixed size, so its magnons may be far off.", "The response is on a k-mesh of 1,600 points, with a smearing of 0.1 eV.", "A metal's distant couplings converge slowly. In our test on 142 metals of up to 16 atoms, by the force theorem, a k-mesh 1.5 times as fine, with the couplings faded out by 36 Å, changed the mean-field temperature by a median 1%. It changed those stiffnesses and magnon speeds that we would give as values by a median 3%, and one in ten by over 14%, and it reversed the order's stability against small turns in 9 of the metals."]}, "run_times": {"this_property": ["r²SCAN single point (4 atoms, 216 k-points, spin-polarised, light settings): 7 s on 4 vCPUs (Intel Xeon).", "r²SCAN single point with exchange couplings (4 atoms, 1,600 k-points, spin-polarised): 3.7 min on 4 vCPUs (Intel Xeon).", "UppASD, classical Heisenberg Monte Carlo temperature scan with the model's ground state and spin waves (1 spin and 475 couplings per cell, supercells of some thousands of spins): 6.8 min on 2 vCPUs (Intel Xeon).", "Together these used 29 vCPU-minutes."]}}